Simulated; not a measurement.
{"formula": "C10H19N2O5P", "space_group": "P-1", "property": "refractive index and optical absorption", "method": {"name": "r²SCAN+rVV10 by independent particles, moved to HSE06's gap, without excitons, local fields, phonons or spin–orbit coupling", "program": "dft", "known_error": "In our tests on three crystals of molecules or rare-gas atoms the refractive index was 6 to 9% too high, partly because their relaxed cells are denser than the measured ones."}, "notes": ["The onsets rest on HSE06's gap, which is too narrow in such crystals, and leave out excitons, which lower a real edge and so take back much of that error, or reverse it. In our two tests, that gap lay 0.3 and 0.4 eV above the measured edge of absorption.", "Coordinates of k are in the reciprocal axes of the conventional cell.", "The remaining notes are on the crystal's structure and ground state.", "In a crystal of molecules, the gap in r²SCAN+rVV10 was typically 35 to 45% narrower than by G₀W₀ in our tests."], "caution": "The crystal's structure or ground state is in some doubt; see the notes after the results.", "structure": {"cell": {"a": 8.541, "b": 8.64, "c": 9.602, "alpha": 98.88, "beta": 103.17, "gamma": 113.9}, "sites": [["C", "2i", 0.048, 0.1902, 0.4011], ["C", "2i", 0.0802, 0.7304, 0.6228], ["C", "2i", 0.1819, 0.2699, 0.5575], ["C", "2i", 0.1864, 0.0966, 0.2304], ["C", "2i", 0.2766, 0.8865, 0.228], ["C", "2i", 0.275, 0.938, 0.0837], ["C", "2i", 0.2394, 0.7997, 0.5682], ["C", "2i", 0.2667, 0.8392, 0.7326], ["C", "2i", 0.347, 0.4438, 0.5997], ["C", "2i", 0.3655, 0.2772, 0.5952], ["H", "2i", 0.0319, 0.9514, 0.6157], ["H", "2i", 0.0089, 0.5077, 0.8696], ["H", "2i", 0.0179, 0.5904, 0.614], ["H", "2i", 0.1154, 0.2479, 0.6414], ["H", "2i", 0.1397, 0.3052, 0.2295], ["H", "2i", 0.21, 0.7464, 0.216], ["H", "2i", 0.161, 0.8381, -0.0113], ["H", "2i", 0.2617, 0.1833, 0.0532], ["H", "2i", 0.2544, 0.9067, 0.5181], ["H", "2i", 0.3011, 0.9731, 0.7896], ["H", "2i", 0.375, 0.5041, 0.5116], ["H", "2i", 0.2801, 0.7066, 0.5194], ["H", "2i", 0.385, 0.5343, 0.7072], ["H", "2i", 0.3243, 0.7722, 0.7978], ["H", "2i", 0.4128, 0.9491, 0.3083], ["H", "2i", 0.4069, 0.2317, 0.5051], ["H", "2i", 0.4003, 0.9648, 0.06], ["H", "2i", 0.4178, 0.2549, 0.6997], ["H", "2i", 0.5212, 0.6526, 0.0474], ["P", "2i", 0.2326, 0.4658, -0.0086], ["O", "2i", 0.1443, 0.443, 0.1123], ["O", "2i", 0.0993, 0.4679, 0.8492], ["O", "2i", 0.1734, 0.9644, 0.2885], ["O", "2i", 0.2884, 0.3252, 0.9465], ["O", "2i", 0.4021, 0.6539, 0.0426], ["N", "2i", 0.1343, 0.2097, 0.2841], ["N", "2i", 0.2551, 0.0984, 0.1199]], "relaxed_in": "r²SCAN+rVV10", "starting_structure": "a measured one from the Crystallography Open Database"}, "values": {"refractive_index_at_long_wavelengths": 1.6, "electronic_permittivity": 2.56, "refractive_index_at_589_nm": 1.61, "refractive_index_at_589_nm_by_polarisation": {"at 59° from a": 1.57, "at 37° from b": 1.61, "at 31° from a": 1.66}, "birefringence_at_long_wavelengths": 0.088, "birefringence_at_589_nm": 0.093, "abbe_number": 64, "onset_of_direct_absorption_at_1_per_μm_eV": 6.85, "onset_above_band_gap_eV": 0.06, "onset_of_direct_absorption_at_10_per_μm_eV": 6.91, "direct_absorption_at_589_nm_per_μm": 0, "efficiency_of_an_ideal_solar_cell_0.5_μm_thick_by_direct_absorption_percent": 0.0}, "ground_state": {"method": "r²SCAN+rVV10", "program": "dft", "energy_above_hull_meV_per_atom": 175, "magnetic_order": "none"}, "notes_on_the_results": {"notes": ["Every transition is moved up by 1.09 eV, which makes the least direct gap 6.82 eV, as in HSE06. The band gap in HSE06 is 6.79 eV, and without phonons nothing is absorbed between the two.", "The transition across r²SCAN+rVV10's least direct gap, at the zone-boundary point k = (0, 0.5, 0), is forbidden or nearly so: its Kane energy 2|p|²/m is under 0.01 eV. The first transition at that point whose mean Kane energy is 1 eV or more lies 0.11 eV higher. But absorption is strong just above that gap, so the transition across the least direct gap doesn't describe the edge.", "Some polarisation reaches 1 per μm at 6.84 eV, and at 7.27 eV all of them do, a spread of 0.44 eV. The first polarisation lies at 38° from c and the last at 45° from a, 88° apart.", "Up to 14 eV, the mean ε₂, smoothed by 0.1 eV, has peaks of 1.9 at 7.0 eV and 2.9 at 11.2 eV.", "The remaining notes are on the crystal's structure and ground state.", "The crystal's relaxation moved far from the starting structure.", "Its volume ends 10% smaller than in the measured structure from which it began. The calculation leaves out thermal and zero-point expansion."]}, "run_times": {"this_property": ["HSE06 single point with band energies (74 atoms, 12 k-points, bands at 6 k-points): 26 s on 32 vCPUs (AMD EPYC).", "r²SCAN+rVV10 single point with independent-particle optics (74 atoms, 36 k-points, 273 bands, k·p interpolation between the k-points): 54 s on 16 vCPUs (AMD EPYC).", "r²SCAN+rVV10 single point with independent-particle optics (74 atoms, 36 k-points, 1 k-point for the optics, 120 empty bands): 39 s on 16 vCPUs (AMD EPYC).", "Together these used 39 vCPU-minutes."]}}